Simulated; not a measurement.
{"formula": "Pu(PO4)F", "space_group": "Pnma", "property": "band gap", "method": {"name": "HSE06, without phonons or spin–orbit coupling", "program": "dft", "known_error": "We have no test on such magnets, and in our tests on four magnetic dioxides of actinides HSE06 missed the measured gap by 0.3 eV on average."}, "notes": ["Spin–orbit coupling, which is left out, splits a partly filled f shell, and may change this gap markedly.", "Coordinates of k are in the reciprocal axes of the conventional cell.", "The remaining notes are on the crystal's structure and ground state.", "A partly filled 5f shell has several states in r²SCAN, and a calculation can end in one that is up to 0.1 eV per atom above the lowest, with another gap and another ranking of the magnetic orders.", "r²SCAN puts the filled 5f levels of plutonium too high and the empty ones too low, so the real gap may be much wider than r²SCAN's, as it was by 1.5 to 2 eV in our tests of three dioxides.", "r²SCAN can choose the wrong magnetic order, or give one to a crystal that really has none."], "caution": "The crystal's structure or ground state is in some doubt; see the notes after the results.", "structure": {"cell": {"a": 8.627, "b": 6.979, "c": 6.274}, "sites": [["Pu", "4c", 0.0496, 0.25, 0.1503], ["P", "4c", 0.3921, 0.25, 0.8147], ["O", "4c", 0.0014, 0.25, 0.4939], ["O", "4c", 0.2241, 0.25, 0.8813], ["O", "8d", 0.0699, 0.5773, 0.1669], ["F", "4c", 0.2855, 0.25, 0.3089]], "relaxed_in": "r²SCAN", "starting_structure": "a guess, made by putting other elements into another crystal's structure, and relaxing or resizing it with learned potentials"}, "values": {"band_gap_eV": 2.93, "gap_type": "direct", "valence_top_at": "Γ", "conduction_bottom_at": "Γ", "least_direct_gap_eV": 2.93, "band_gap_with_spin_orbit_eV": null}, "ground_state": {"method": "r²SCAN", "program": "dft", "energy_above_hull_meV_per_atom": 0, "band_gap_eV": 1.29, "band_gap_with_spin_orbit_eV": 1.36, "magnetic_order": "ferromagnetic", "kind_of_order_is_decided_in_this_method": false}, "notes_on_the_results": {"notes": ["Both edges belong to the majority spin.", "The conduction bands are as low at a point near k = (0, 0, 0.3), to within 0.01 eV.", "HSE06 with spin–orbit coupling isn't set up here for magnets. The change that the coupling makes in r²SCAN would leave a gap of 3.00 eV, but what it does to this partly filled shell there needn't hold in HSE06.", "The remaining notes are on the crystal's structure and ground state.", "The ground state's moments on plutonium are the spins alone, without the orbital moments that spin–orbit coupling brings. The real moments on plutonium, and their order, may be quite different, or they may vanish.", "The magnetic order is undecided, since the lowest states are too close to rank with confidence."]}, "run_times": {"this_property": ["HSE06 single point with band energies, 2 runs (28 atoms, 24 k-points, bands at 6 k-points, spin-polarised): 7.8 to 8.8 min each on 16 vCPUs (Intel Xeon).", "PBEsol+U single point, 2 runs (28 atoms, 8 k-points, spin-polarised): 37 to 74 s each on 4 vCPUs (Intel Xeon).", "PBEsol+U search for the lowest filling of the orbitals (28 atoms, 8 k-points, spin-polarised, light settings): 2.8 min on 4 vCPUs (Intel Xeon).", "Together these used 4.7 vCPU-hours."]}}